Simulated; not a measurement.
{"formula": "BaPt", "space_group": "P6_3/mmc", "property": "Seebeck coefficient against doping and temperature", "of": {"carriers": "holes"}, "method": {"name": "Boltzmann equation at a constant relaxation time, on r²SCAN's bands with spin–orbit coupling", "program": "The DFT code and BoltzTraP2 26.3.1", "known_error": "In our tests on six undoped semimetals at 300 K, it had the wrong sign in four, and missed the measured coefficients by 9 to 177 μV/K. In later tests with the DFT code on ScAs and WSi₂, whose bands overlap by over 1 eV, it had the right signs, and missed their small coefficients by up to 7 μV/K. Our only test on a doped crystal whose bands overlap by over 0.1 eV in r²SCAN was Cu₃SbSe₄, which is really a semiconductor, and there it missed measured coefficients by up to 340 μV/K."}, "notes": ["Each mass is that of one parabolic band with as many holes and the same conductivity or Seebeck coefficient. Those are of the holes alone, and count the undoped crystal's own among them.", "The values without an axis are for grains of all orientations side by side.", "While one sign of carrier conducts, the coefficient depends on how the relaxation time changes with energy, and not on its length. The second set of values has scattering in proportion to the density of states, which in doped crystals missed measurements by more, nearly always falling short, and sometimes had the wrong sign. Among undoped semimetals it had the measured sign in CoSi, NbP, NbAs, TaAs and ScAs, but on r²SCAN's bands not in Fe₂VAl.", "Doping only moves the Fermi level in the static crystal's bands, which is crude at 10²¹ per cm³. Phonon drag and polarons are left out, and whether the crystal can be so doped or so heated isn't calculated."], "caution": "Some of these results are doubtful; see the notes after them.", "structure": {"cell": {"a": 5.082, "c": 5.452}, "sites": [["Ba", "2c", "1/3", "2/3", 0.25], ["Pt", "2a", 0, 0, 0]], "relaxed_in": "r²SCAN", "starting_structure": "a measured one from the Crystallography Open Database"}, "values": {"net_doping_per_cm3": [1e+18, 1e+19, 1e+20, 1e+21], "seebeck_coefficient_microvolt_per_K": {"300 K": [-10, -10, -8, 16], "600 K": [-15, -15, -11, 27], "900 K": [-15, -14, -11, 28]}, "seebeck_coefficient_with_scattering_by_density_of_states_microvolt_per_K": {"300 K": [-3, -3, -3, 15], "600 K": [4, 4, 4, 12], "900 K": [8, 8, 9, 16]}, "seebeck_coefficient_by_axis_microvolt_per_K": {"a": {"300 K": [-17, -17, -17, -4], "600 K": [-24, -24, -24, -5], "900 K": [-24, -24, -24, -10]}, "c": {"300 K": [0, 1, 5, 33], "600 K": [-4, -3, 5, 55], "900 K": [-5, -4, 3, 58]}}, "conductivity_over_relaxation_time_1e18_per_ohm_m_s": {"300 K": [91, 91, 89, 95], "600 K": [98, 98, 97, 100], "900 K": [110, 110, 110, 110]}, "conductivity_over_relaxation_time_by_axis_1e18_per_ohm_m_s": {"a": {"300 K": [83, 83, 81, 65], "600 K": [83, 83, 82, 71], "900 K": [85, 84, 83, 77]}, "c": {"300 K": [110, 110, 110, 160], "600 K": [130, 130, 130, 170], "900 K": [160, 160, 160, 190]}}, "undoped_seebeck_coefficient_microvolt_per_K": {"300 K": -10, "600 K": -15, "900 K": -15}, "undoped_seebeck_coefficient_with_scattering_by_density_of_states_microvolt_per_K": {"300 K": -3, "600 K": 4, "900 K": 8}, "undoped_seebeck_coefficient_by_axis_microvolt_per_K": {"a": {"300 K": -17, "600 K": -24, "900 K": -24}, "c": {"300 K": 0, "600 K": -4, "900 K": -5}}, "undoped_conductivity_over_relaxation_time_1e18_per_ohm_m_s": {"300 K": 91, "600 K": 98, "900 K": 110}, "undoped_conductivity_over_relaxation_time_by_axis_1e18_per_ohm_m_s": {"a": {"300 K": 83, "600 K": 83, "900 K": 85}, "c": {"300 K": 110, "600 K": 130, "900 K": 160}}, "undoped_carriers_of_each_sign_per_cm3": {"300 K": 5.4e+20, "600 K": 6.1e+20, "900 K": 7.4e+20}, "fermi_level_below_the_valence_band_top_eV": {"300 K": [0.53, 0.53, 0.54, 0.66], "600 K": [0.54, 0.54, 0.55, 0.65], "900 K": [0.54, 0.54, 0.55, 0.65]}, "conductivity_mass_in_electron_masses": {"300 K": [0.3, 0.3, 0.31, 0.34], "600 K": [0.31, 0.31, 0.32, 0.36], "900 K": [0.34, 0.34, 0.34, 0.39]}, "seebeck_mass_in_electron_masses": {"300 K": [0.69, 0.69, 0.72, 1.1], "600 K": [0.79, 0.79, 0.82, 1.1], "900 K": [0.87, 0.88, 0.9, 1.1]}, "highest_power_factor_over_relaxation_time_1e10_W_per_m_K2_s": {"300 K": 2.5, "600 K": 7.8, "900 K": 8.9}, "doping_at_that_power_factor_per_cm3": {"300 K": 1e+21, "600 K": 1e+21, "900 K": 1e+21}, "seebeck_coefficient_at_that_power_factor_microvolt_per_K": {"300 K": 16, "600 K": 27, "900 K": 28}, "overlap_of_these_bands_eV": 0.67}, "ground_state": {"method": "r²SCAN", "program": "dft", "energy_above_hull_meV_per_atom": 0, "magnetic_order": "none"}, "notes_on_the_results": {"notes": ["The undoped crystal's own electrons and holes change the coefficient by 10 μV/K or more up to 10²¹ per cm³ at 300 K, up to 10²¹ at 600 K and up to 10²¹ at 900 K, and the second set's often at heavier doping and lower temperature too. Those values, of which some even have their sign reversed, hang on the overlap, and on giving electrons and holes the same relaxation time. HSE06 gives these bands no gap.", "The bands have an overlap of 0.67 eV, against an overlap of 0.74 eV without spin–orbit coupling. A narrow gap or an overlap can change much with the method, and these results with it.", "Within 0.3 eV of their top, the valence bands have maxima at K (2 valleys). Valleys with a barrier of under 15 meV between them count as one.", "BoltzTraP2 interpolated the bands from 701 k-points that symmetry leaves distinct, and misses further points in and around the overlap by about 5 meV.", "If the real crystal has a gap, even HSE06 may leave it too narrow or closed, since the structure was relaxed without one, which can move the bonds that set it.", "The undoped values hang on the overlap, and the coefficient above all on the assumption that electrons and holes have the same relaxation time. At 600 and 900 K the two sets disagree even in its sign, so the bands alone don't settle it.", "The highest power factor is sought among the dopings of 10¹⁷ to 10²¹ per cm³ that give the coefficient the carriers' own sign, and leave the Fermi level within 0.5 eV of the overlap. At 300, 600 and 900 K it is still rising at one of those limits. At 300, 600 and 900 K its coefficient is under 100 μV/K in size, so the carriers' own conduction of heat would leave a poor thermoelectric.", "The remaining notes are on the crystal's structure and ground state.", "Learned potentials relaxed some other structures of this formula and put them higher, and DFT didn't calculate them, so one may still be lower."]}, "run_times": {"this_property": ["r²SCAN+SOC single point with band energies, 4 runs (4 atoms, 8×8×8 k-mesh): from 11 s (bands at 40 k-points) to 21 s (bands at 262 k-points) on 16 vCPUs (AMD EPYC), summing to 67 s.", "BoltzTraP2, band interpolation and Boltzmann transport (4 atoms, 6 bands, 701 irreducible k-points): 38 s on 4 vCPUs (AMD EPYC).", "BoltzTraP2, band interpolation and search for valleys (4 atoms, 6 bands, 701 irreducible k-points): 33 s on 4 vCPUs (AMD EPYC).", "Together these used 23 vCPU-minutes."]}}